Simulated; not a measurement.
{"formula": "CaBiRuO6", "space_group": "P-31c", "property": "magnetocrystalline anisotropy and orbital moments", "method": {"name": "r²SCAN with spin–orbit coupling, in the projected form, by second variation", "program": "dft", "known_error": "On insulators with first-row d³ or high-spin d⁵ ions in our tests, it missed the measured anisotropy by up to 0.35 meV per magnetic atom. On eight of those in the DFT code, second variation missed by up to 0.13 meV, which was half of that crystal's measured value, and gave the wrong sign for one with a tiny anisotropy. r²SCAN has no unique form for spins that can tilt. On 60 random magnets with small cells, in the DFT code but with older PAW data and coarser k-meshes, the spin–orbit part in its multicollinear form, which we trust less, differed from the projected form's by a median of 21%, and had the other sign for 6. In the projected form, second variation came within 10% of self-consistent runs for 56 of the 58 of those that had both."}, "notes": ["These values belong to the calculated collinear order, which may well not be the real one, and another order would have others.", "With so heavy an element, second variation can be a third off a self-consistent result.", "With 4d and 5d ions we have set three insulators against measurements, whose sizes are uncertain by a factor of two or three. For SrRu₂O₆ and NaOsO₃ r²SCAN gave the measured easy axis, but a smaller size, by up to about five times, or fifteen with canting left out. For (NH₄)₂ReF₆, with rubidium standing in for its ammonium, it gave about twice the size that a powder's susceptibility suggests, and the other sign.", "The anisotropy is for 0 K, and includes the dipolar energy. We haven't tested the orbital moments against measurements.", "The remaining notes are on the crystal's structure and ground state.", "The magnetic orders were compared without spin–orbit coupling, which is strong on Ru, and can change which is lowest.", "r²SCAN can choose the wrong magnetic order, or give one to a crystal that really has none."], "caution": "The crystal's structure or ground state is in some doubt; see the notes after the results.", "values": {"anisotropy_constant_MJ_per_m3": 1.73, "anisotropy_energy_meV_per_magnetic_atom": 1.3, "easy_axis": "[0.09 0 1]", "hard_axis": "[1 0 −0.03]", "direction_is_clear_of_the_known_error": true, "orbital_moments_μB": {"spins along [0.09 0 1]": {"Ru": -0.019, "O": 0.002}, "spins along [120]": {"Ru": -0.014, "O": 0.002}}}, "structure": {"cell": {"a": 5.375, "c": 9.853}, "sites": [["Ca", "2b", 0, 0, 0], ["Bi", "2c", "1/3", "2/3", 0.25], ["Ru", "2d", "2/3", "1/3", 0.25], ["O", "12i", 0.0256, 0.3763, 0.6392]], "relaxed_in": "r²SCAN", "starting_structure": "a calculated one from the Alexandria database"}, "ground_state": {"method": "r²SCAN", "program": "dft", "energy_above_hull_meV_per_atom": 30, "magnetic_order": "antiferromagnetic"}, "notes_on_the_results": {"notes": ["In the calculated order, spins are opposed in 2/3 of the Ru–Ru pairs at 5.37 Å and in 2/3 at 5.82 Å. The real crystal's pattern can be another.", "Spin–orbit coupling is added to the collinear state by second variation. In r²SCAN the spin moments within atomic spheres are Ru ±1.44; O ±0.12 and ±0.08 μB. Without spin–orbit coupling, and on a rough k-mesh, the gap is about 0.9 eV.", "The easiest direction is [0.09 0 1]. Spins along [120] cost 1.33 meV per magnetic atom more, and along [1 0 −0.03], the hardest, 1.46. The barrier between the first two is K = 1.73 MJ/m³. The order has less symmetry than the crystal, and this is for the domain whose spins are reversed by the shortest step along [110] and kept by that along a.", "In meV per magnetic atom, the energy along [120] less that along [0.09 0 1] is made of +1.32 from spin–orbit coupling in second variation and +0.01 from the dipolar fields between the atoms (without a sample's shape). Half the change in each element's spin–orbit energy is Ca +0.00, Bi +0.33, Ru +0.96, O +0.05. That splits what two elements cause together equally between them, and would add up to the first part if second order were exact.", "Orbital moments are means over a site's atoms, projected on orthogonalised (Löwdin) atomic orbitals, in second variation, and positive where parallel to the atom's spin.", "The dipolar part is summed over the spin density of the run without spin–orbit coupling. It leaves out each atom's field on itself, taking an atom to be all the points that lie nearest to it.", "In its projected form, r²SCAN sees the spin density only along the direction that is being tested, so a tilt of the spins away from that direction has no exchange field.", "The finest k-mesh has 360 points, with a smearing of 0.05 eV. The directions are compared by their free energies at that smearing. The PAW data and the cutoff, of 594 eV, are the defaults of the DFT code.", "The remaining notes are on the crystal's structure and ground state.", "A non-collinear magnetic order, of which none was calculated, is likely to be lower.", "Without a U, the gap in r²SCAN of a compound with moments on an open d shell can be several times too narrow."]}, "run_times": {"this_property": ["r²SCAN single point (36 atoms, 45 k-points, spin-polarised): 24 s on 8 vCPUs (Intel Xeon).", "NumPy and SciPy, dipolar sum over the spin density: 21 s on 8 vCPUs (Intel Xeon).", "r²SCAN single point with force-theorem magnetic anisotropy, continued from the converged state (36 atoms, 45 k-points, 360-point k-mesh for the non-self-consistent bands, spin-polarised): 7.8 min on 8 vCPUs (Intel Xeon).", "Together these used 69 vCPU-minutes."]}}